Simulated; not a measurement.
{"formula": "RbNa5Be8O11", "space_group": "P-1", "property": "lattice thermal conductivity", "of": {"temperature_K": 300}, "method": {"name": "the phonons' Boltzmann equation with three-phonon, four-phonon and isotope scattering, and wave-like tunnelling between branches, on forces from r²SCAN", "program": "The DFT code, phono3py 4.13 and FourPhonon 1.3, with our own scripts for the force constants", "known_error": "In our test of r²SCAN near 300 K on 7 crystals with such strongly damped phonons, it was typically a factor of 1.4 from the measured value, and mostly too low."}, "notes": ["The conductivity is a mean over directions, for the perfect lattice as it is at 0 K, whether or not that survives to this temperature.", "The force constants were fitted to the forces in 142 randomly displaced supercells, with Born charges found by perturbation theory with r²SCAN.", "The strongest bonds set the cubic forces' share, which says little of a loosely held atom.", "The carriers' medians are weighted by the heat that each mode carries, and that of the free path needn't be the product of the other two. These medians follow whichever modes still carry the heat, so more scattering can raise them.", "The carriers' speed along a direction is only its part that way, and the figures that name no direction are of the mean.", "Branches are counted from the lowest at each wavevector.", "The phonons' mesh has 75 wavevectors, and a listed mode's share of the heat is that of all its equivalent wavevectors together. The modes nearest Γ also stand for the longer waves that the mesh misses, so their shares, and those of the lowest frequencies, depend on the mesh. The four-phonon rates are sampled at random, so the lifetime and share of a mode that is scattered mostly that way can be far off.", "Tunnelling between branches is in the conductivity, and is left out of the shares of the heat and of the medians.", "An element's sites are numbered in the order in which the structure lists them.", "Wavevectors q are in the reciprocal axes of the conventional cell.", "The remaining notes are on the crystal's structure and ground state.", "The gap in r²SCAN is typically 20 to 30% too narrow, by our tests."], "caution": "Some of these results are doubtful; see the notes after them.", "values": {"conductivity_W_per_m_K": 1.4, "conductivity_by_axis_W_per_m_K": {"a": 1.9, "b": 1.8, "c": 0.91}, "principal_conductivities_W_per_m_K": [0.71, 1.7, 1.9], "isotopically_pure_conductivity_W_per_m_K": 1.4, "conductivity_in_100_nm_grains_W_per_m_K": 1.4, "conductivity_by_axis_within_one_100_nm_grain_W_per_m_K": {"a": 1.9, "b": 1.8, "c": 0.87}, "frequency_below_which_heat_is_carried_in_100_nm_grains_cm-1": {"50%": 242, "90%": 606}, "percent_of_heat_by_the_lowest_three_branches_in_100_nm_grains": 27, "lattice_thermal_diffusivity_mm2_per_s": 0.56, "isochoric_heat_capacity_MJ_per_m3_K": 2.56, "heat_carriers": {"median_free_path_nm": 1.2, "median_speed_km_per_s": 2.0, "median_lifetime_ps": 0.67, "percent_of_heat_capacity_that_carries_half_the_heat": 4.8}, "heat_carriers_along_the_best_direction": {"median_speed_km_per_s": 1.4, "median_lifetime_ps": 0.59, "percent_of_heat_capacity_that_carries_half_the_heat": 5.2}, "heat_carriers_along_the_worst_direction": {"median_speed_km_per_s": 1.9, "median_lifetime_ps": 2.7, "percent_of_heat_capacity_that_carries_half_the_heat": 0.19}, "frequency_below_which_heat_is_carried_cm-1": {"50%": 216, "90%": 585}, "percent_of_heat_by_frequency_cm-1": {"0 to 100": 38, "100 to 200": 10, "200 to 300": 11, "300 to 400": 14, "400 to 500": 11, "500 to 600": 6, "600 to 700": 4, "700 to 800": 3, "over 800": 3}, "percent_of_heat_by_branch": {"1": 16, "2": 13, "3": 1, "4": 1, "5": 1, "6": 1, "7 to 150": 67}, "modes_that_carry_the_most_heat": [{"branch": 2, "at": "q = (0, 1/5, 0)", "equivalent_wavevectors": 2, "frequency_cm-1": 36, "speed_km_per_s": 4.0, "lifetime_ps": 6.4, "percent_of_heat": 4.6}, {"branch": 2, "at": "q = (0, 1/5, 1/3)", "equivalent_wavevectors": 2, "frequency_cm-1": 40, "speed_km_per_s": 3.2, "lifetime_ps": 6.7, "percent_of_heat": 4.4}, {"branch": 1, "at": "q = (0, 1/5, 0)", "equivalent_wavevectors": 2, "frequency_cm-1": 29, "speed_km_per_s": 3.4, "lifetime_ps": 7.8, "percent_of_heat": 4.1}, {"branch": 1, "at": "q = (1/5, 0, 0)", "equivalent_wavevectors": 2, "frequency_cm-1": 32, "speed_km_per_s": 3.4, "lifetime_ps": 4.3, "percent_of_heat": 2.9}, {"branch": 1, "at": "q = (0, 1/5, 1/3)", "equivalent_wavevectors": 2, "frequency_cm-1": 40, "speed_km_per_s": 3.3, "lifetime_ps": 3.8, "percent_of_heat": 2.6}, {"branch": 1, "at": "q = (1/5, 1/5, 0)", "equivalent_wavevectors": 2, "frequency_cm-1": 33, "speed_km_per_s": 3.1, "lifetime_ps": 3.2, "percent_of_heat": 1.9}, {"branch": 1, "at": "q = (0, 0, 1/3)", "equivalent_wavevectors": 2, "frequency_cm-1": 31, "speed_km_per_s": 3.0, "lifetime_ps": 2.7, "percent_of_heat": 1.5}, {"branch": 2, "at": "q = (0, 0, 1/3)", "equivalent_wavevectors": 2, "frequency_cm-1": 34, "speed_km_per_s": 2.5, "lifetime_ps": 3.4, "percent_of_heat": 1.4}], "heat_capacity_weighted_anharmonic_linewidth_percent_of_frequency": 5.4, "cubic_forces_at_classical_thermal_displacements_percent_of_harmonic": 16, "four_phonon_percent_of_heat_carrying_phonons_scattering": 17, "tunnelling_percent_of_conductivity": 55}, "structure": {"cell": {"a": 6.422, "b": 9.436, "c": 10.577, "alpha": 64.39, "beta": 89.39, "gamma": 70.19}, "sites": [["Rb", "2i", 0.2474, 0.265, 0.438], ["Na", "2i", 0.0899, 0.8636, 0.644], ["Na", "2i", 0.1283, 0.3601, 0.1278], ["Na", "2i", 0.2467, 0.0551, 0.0178], ["Na", "2i", 0.2512, 0.5552, 0.5273], ["Na", "2i", 0.262, 0.7663, 0.9619], ["Be", "2i", 0.0393, 0.1569, 0.7159], ["Be", "2i", 0.095, 0.6556, 0.2014], ["Be", "2i", 0.2155, 0.3914, 0.8532], ["Be", "2i", 0.2759, 0.8876, 0.3496], ["Be", "2i", 0.3331, 0.2182, 0.7409], ["Be", "2i", 0.3865, 0.7146, 0.2276], ["Be", "2i", 0.4455, 0.5882, 0.7746], ["Be", "2i", 0.4942, 0.9073, 0.7544], ["O", "2i", 0.0168, 0.3524, 0.9276], ["O", "2i", 0.0689, 0.8556, 0.4135], ["O", "2i", 0.0705, 0.3473, 0.678], ["O", "2i", 0.1249, 0.8419, 0.1644], ["O", "2i", 0.2132, 0.5732, 0.7811], ["O", "2i", 0.2875, 0.065, 0.2884], ["O", "2i", 0.304, 0.0403, 0.78], ["O", "2i", 0.3621, 0.5392, 0.2558], ["O", "2i", 0.4341, 0.2353, 0.8762], ["O", "2i", 0.4687, 0.7415, 0.7812], ["O", "2i", 0.4842, 0.7315, 0.3614]], "relaxed_in": "r²SCAN", "starting_structure": "a measured one from the Crystallography Open Database"}, "ground_state": {"method": "r²SCAN", "program": "dft", "energy_above_hull_meV_per_atom": 0, "magnetic_order": "none"}, "notes_on_the_results": {"notes": ["The direction of the lowest principal value lies 3° from the normal to a and b.", "The conductivity would be 14% higher without four-phonon scattering, and unchanged in the relaxation-time approximation.", "Our own correction for the longest sound waves, which phono3py's mesh samples poorly, gives 5% of the conductivity.", "The grains' walls are taken to scatter every phonon. The conductivity in grains includes 0.79 W/(m K) of tunnelling, which was calculated again with the walls' scattering added to the modes' widths. The values by axis within one grain include tunnelling.", "Tunnelling isn't calculated again for the mean values without four-phonon scattering and with one isotope of each element, but is held at 0.79 W/(m K).", "By the fitted force constants, the lowest optical mode at Γ is 55 cm⁻¹, with 71% of its kinetic energy on Rb and 15% on O; and the lowest mode of the waves that double the cell, at q = (0, 0, 1/2), is 39 cm⁻¹, with 53% of its kinetic energy on Rb, 21% on O and 18% on Na (12% on Na4). Under 40 cm⁻¹ the fit can be off by tens of cm⁻¹, and can hide a weak instability. A mode can be low because its atoms are heavy, so these shares needn't show which atom is held most loosely.", "At 300 K its phonons are strongly damped. Heat then also shifts their frequencies, which is left out, and can change the value by a third or more.", "A separate calculation of its harmonic spectrum, by frozen waves, found no imaginary mode at its own wavevectors."]}, "run_times": {"this_property": ["Drawing of randomly displaced supercells: 15 s on 4 vCPUs (AMD EPYC).", "r²SCAN single point, 146 runs: from 10 s (150 atoms, 2 k-points) to 96 s (250 atoms, 4 k-points) on 16 vCPUs (Intel Xeon), summing to 77 min.", "r²SCAN DFPT permittivity and Born charges with their ground state (50 atoms, 24 k-points, further k-points of its own for the field's response): 51 s on 16 vCPUs (Intel Xeon).", "phono3py and FourPhonon, phonon Boltzmann transport with three-phonon scattering and randomly sampled four-phonon processes, after a fit of force constants to given forces (50 atoms, 75 three-phonon q-points): 97 min on 16 vCPUs (Intel Xeon).", "Together these used 47 vCPU-hours."]}}